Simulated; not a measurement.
{"formula": "La4FeAg", "space_group": "C2/c", "property": "relaxed structure and formation energy", "method": {"name": "r²SCAN", "program": "dft", "known_error": "On magnetic metals in our tests, it missed measured formation enthalpies by 0.08 eV per atom and volumes by 2% on average. Its competing phases and elements may have used any of our builds. Put on one zero, their energies agreed within 0.13 meV per atom in nine of ten, but about one magnetic run in fifty ended in another state."}, "notes": ["A learned potential took the relaxation's first steps, and DFT finished it. No distortion of lower symmetry was looked for, except any that an order of spins or orbitals brings, so the crystal may be unstable against one.", "The hull is built from a list of measured and predicted phases of these elements, in the same method. Most of those were relaxed by a learned potential and then loosely by DFT, which in a few left the potential's cell as it was.", "In our tests the cohesive energies of 22 transition metals missed by 0.4 eV per atom on average, and a compound carries its elements' errors in proportion.", "The states at the Fermi level are averaged over about 0.1 eV.", "A label such as La1 counts that element's sites, in the structure's order.", "The formation energy is relative to double hcp La, ferromagnetic bcc Fe and fcc Ag.", "Our list of phases has no other structure of this formula, so none was compared.", "r²SCAN puts the magnetic metals Cr, Fe and Co too low in energy beside many of their compounds, so one that has been made can seem unstable, most of all where that element is among its competing phases. In our tests, the formation energies of CoSb, Co₂P, Zr₂Co, HfCo₂, FeGe, FeSi and Cr₃Si lay about 0.1 to 0.2 eV per atom above measured ones, but those of Pt's alloys with Cr or Fe (CrPt₃, FePt, FePt₃ and Fe₃Pt) lay about as far below.", "r²SCAN can give a metal moments that are too large, or that the real one lacks, and can choose the wrong order."], "values": {"formation_energy_eV_per_atom": -0.006, "energy_above_hull_meV_per_atom": 84, "cohesive_energy_eV_per_atom": 3.88, "band_gap_eV": 0.0, "states_at_fermi_level_per_eV_per_atom": 0.87, "unenhanced_sommerfeld_coefficient_mJ_per_K2_per_mol_of_atoms": 2.06, "density_g_per_cm3": 6.58, "volume_Å3_per_atom": 30.23, "magnetic_order": "ferromagnetic", "kind_of_order_is_decided_in_this_method": true, "net_moment_μB_per_formula_unit": 0.88, "dimensions_of_bonding": 3, "is_polar": false, "nearest_neighbours_Å": {"La–Fe": 2.9, "La–Ag": 3.23}, "neighbours": {"La1": "2 Fe at 2.90 Å (69° apart), 2 Ag at 3.23 and 3.44 Å and 8 La at 3.47 to 4.03 Å", "La2": "2 Fe at 3.10 and 3.19 Å, 2 Ag at 3.28 and 3.29 Å and 8 La at 3.55 to 4.03 Å", "Fe": "8 La (4 at 2.90, 2 at 3.10 and 2 at 3.19 Å) and 2 Fe at 3.27 Å", "Ag": "8 La at 3.23 to 3.44 Å"}, "energy_above_that_mixture_meV_per_atom": 84}, "structure": {"cell": {"a": 8.787, "b": 13.096, "c": 6.544, "beta": 105.48}, "sites": [["La", "8f", 0.1024, 0.1704, 0.0388], ["La", "8f", 0.2074, 0.4203, 0.4098], ["Fe", "4e", 0, 0.9993, 0.25], ["Ag", "4e", 0, 0.6277, 0.25]], "relaxed_in": "r²SCAN", "before_relaxation": {"source": "a calculated one from the Alexandria database", "space_group": "C2/c", "cell": {"a": 8.929, "b": 12.83, "c": 6.294, "beta": 105.27}, "sites": [["La", "8f", 0.1056, 0.1594, 0.037], ["La", "8f", 0.2043, 0.4133, 0.4002], ["Fe", "4e", 0, 0.998, 0.25], ["Ag", "4e", 0, 0.627, 0.25]]}}, "run_times": {"relaxation_and_ground_state": ["The learned potential PET-OMat, first guess at the structure, which DFT may not use (12 atoms): 13 s on 4 vCPUs (AMD EPYC).", "r²SCAN single point (12 atoms, 30 k-points, spin-polarised): 31 s on 4 vCPUs (AMD EPYC).", "r²SCAN single point, 25 runs: from 13 s (12 atoms, 150 k-points, light settings) to 6.7 min (48 atoms, 80 k-points, spin-polarised, light settings) on 16 vCPUs (AMD EPYC), summing to 35 min.", "r²SCAN relaxation, 2 runs (spin-polarised): 67 s (12 atoms, 135 k-points, 7 steps) and 1.7 min (24 atoms, 60 k-points, 5 steps) on 16 vCPUs (AMD EPYC).", "r²SCAN single point with band energies (12 atoms, 320 k-points, bands at 188 k-points, spin-polarised): 92 s on 16 vCPUs (AMD EPYC).", "Together these used 11 vCPU-hours."]}}